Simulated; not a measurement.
{"formula": "Zr6MnSe2", "space_group": "P-62m", "property": "magnetic moments under pressure", "method": {"name": "r²SCAN, from cells of slightly less and more volume with the shape and atoms relaxed, at 0 K", "program": "dft", "known_error": "In our tests of r²SCAN on three strongly magnetic metals, the net moment's fall with pressure was within 12% of the measured one in two of them, but three times too small in YFe₂, and in 29 crystals whose d ln m/d ln V was 1 or more, another meta-GGA found no magnetic order in half, and typically differed by a factor of two in the rest."}, "notes": ["The remaining notes are on the crystal's structure and ground state.", "r²SCAN can give a metal moments that are too large, or that the real one lacks, and can choose the wrong order."], "structure": {"cell": {"a": 7.495, "c": 3.649}, "sites": [["Zr", "3f", 0.4174, 0, 0], ["Zr", "3g", 0.7523, 0, 0.5], ["Mn", "1a", 0, 0, 0], ["Se", "2d", "1/3", "2/3", 0.5]], "relaxed_in": "r²SCAN", "starting_structure": "a calculated one from the Alexandria database"}, "values": {"log_moment_slope_with_log_volume": 2.46, "hydrostatic_bulk_modulus_GPa": 114}, "ground_state": {"method": "r²SCAN", "program": "dft", "energy_above_hull_meV_per_atom": 46, "magnetic_order": "ferromagnetic"}, "notes_on_the_results": {"notes": ["With 2% less and more volume (steps of 0.02 in ln V), and the shape and atoms relaxed, in the same magnetic order, the pressure changes by +2.36 and −2.18 GPa, which is a bulk modulus of 114 GPa. Each 1% of volume changes a by 0.27% and c by 0.47%.", "The integral of the spin density's size, which is 0.41 μB per atom, changes by −4.94% when squeezed and by +4.89% when stretched, so d ln m/d ln V is 2.46. The net moment changes by −0.091 and +0.091 μB per formula unit."]}, "run_times": {"this_property": ["r²SCAN relaxation in a fixed cell, 7 runs (9 atoms, 686 k-points, spin-polarised): from 21 s (1 step) to 40 s (4 steps) on 16 vCPUs (AMD EPYC), summing to 3.5 min."]}}